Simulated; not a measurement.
{"formula": "YRuGe", "space_group": "Pnma", "property": "electric field gradients and quadrupole couplings", "method": {"name": "r²SCAN", "program": "dft", "known_error": "In our tests on 74 crystals, 83 quadrupole couplings of various elements lay typically 10% from the measured ones, and within 25% four times in five, though small ones can be far off."}, "notes": ["The gradients are for atoms at rest. Vzz is the tensor's principal value of largest size. A coupling is the size of eQVzz/h, for the isotope's tabulated quadrupole moment Q (Stone, IAEA, INDC(NDS)-0833, 2021)."], "caution": "Some of these results are doubtful; see the notes after them.", "values": {"sites": {"Y": {"Vzz_1e21_V_per_m2": 3.03, "asymmetry": 0.76}, "Ru": {"Vzz_1e21_V_per_m2": 5.91, "asymmetry": 0.2, "isotope": "101Ru", "quadrupole_coupling_size_MHz": 65.7, "highest_NQR_line_MHz": 19.6}, "Ge": {"Vzz_1e21_V_per_m2": 5.64, "asymmetry": 0.13, "Vzz_axis": "at 57° to its shortest bond (to Ru)", "isotope": "73Ge", "quadrupole_coupling_size_MHz": 26.7, "highest_NQR_line_MHz": 4.45}}}, "structure": {"cell": {"a": 7.042, "b": 4.408, "c": 7.205}, "sites": [["Y", "4c", 0.0143, 0.25, 0.1917], ["Ru", "4c", 0.3462, 0.25, 0.9357], ["Ge", "4c", 0.2009, 0.25, 0.606]], "relaxed_in": "r²SCAN", "starting_structure": "a calculated one from the Open Quantum Materials Database"}, "ground_state": {"method": "r²SCAN", "program": "dft", "energy_above_hull_meV_per_atom": 47, "magnetic_order": "none"}, "notes_on_the_results": {"notes": ["Among the atoms of Ge, Vzz lies along 2 different directions.", "By Löwdin's projections, Ge's p orbital along the axis of Vzz holds 0.97 electrons, and the two across it 1.01 each on average. These counts move charge from anions to cations, so they compare only between sites with like neighbours, and to about 0.03 electron. In our tests an imbalance of under 0.2 electron followed the gradient poorly.", "At Y and Ru, a coarser mesh of k-points may change the gradient by up to a quarter, or by 0.04 × 10²¹ V/m² where it is small.", "The remaining notes are on the crystal's structure and ground state.", "The crystal lies 47 meV per atom above another structure of this formula, one from OQMD in space group I4/mmm."]}, "run_times": {"this_property": ["r²SCAN single point with electric field gradients, 2 runs (12 atoms): 13 s (400 k-points) and 16 s (882 k-points) on 16 vCPUs.", "r²SCAN single point (12 atoms, 400 k-points): 13 s on 16 vCPUs (AMD EPYC).", "Together these used 11 vCPU-minutes."]}}